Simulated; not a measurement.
{"formula": "AgPtF4", "space_group": "I4/mcm", "property": "band gap", "method": {"name": "HSE06, without phonons or spin–orbit coupling", "program": "dft", "known_error": "In our one test on a magnet of a 4d or 5d metal HSE06's gap was about 2 eV wider than the measured one, and in 44 magnetic insulators of 3d metals it missed by 0.7 eV on average."}, "notes": ["Whether the gap is direct is judged in the zone of the magnetic cell, which is twice as large as the crystal's primitive cell and folds its bands.", "HSE06 with spin–orbit coupling isn't set up here for magnets.", "Spin–orbit coupling, which is left out, may change this gap.", "The remaining notes are on the crystal's structure and ground state.", "The ground state's two gaps alone don't show whether spin–orbit coupling has inverted the bands.", "The magnetic orders were compared without spin–orbit coupling, which is strong on Pt, and can change which is lowest.", "r²SCAN can choose the wrong magnetic order, or give one to a crystal that really has none."], "values": {"band_gap_eV": 1.43, "gap_type": "indirect", "least_direct_gap_eV": 1.48, "band_gap_with_spin_orbit_eV": null, "sizes_of_the_largest_moments_within_atomic_spheres_μB": {"Pt": 0.53}}, "structure": {"cell": {"a": 5.513, "c": 11.116}, "sites": [["Ag", "4a", 0, 0, 0.25], ["Pt", "4d", 0, 0.5, 0], ["F", "16l", 0.1873, 0.6873, 0.1174]], "relaxed_in": "r²SCAN", "starting_structure": "a calculated one from the Open Quantum Materials Database"}, "ground_state": {"method": "r²SCAN", "program": "dft", "energy_above_hull_meV_per_atom": 89, "band_gap_eV": 0.14, "band_gap_with_spin_orbit_eV": 0.2, "magnetic_order": "antiferromagnetic"}, "run_times": {"this_property": ["HSE06 single point with band energies, 2 runs (24 atoms, 32 k-points, bands at 3 k-points, spin-polarised): 68 to 72 s each on 16 vCPUs (AMD EPYC)."]}}